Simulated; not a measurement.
{"formula": "CaAuIn5", "space_group": "P4/mmm", "property": "plasma frequency and Fermi velocity", "method": {"name": "r²SCAN", "program": "The DFT code and BoltzTraP2 26.3.1", "known_error": "In our tests on 28 metals, its plasma frequencies missed the measured ones by 13% in the median and were mostly too high, most of all in the magnets Fe and FeSn, at 1.7 and 2.6 times the measured."}, "notes": ["BoltzTraP2 interpolated the bands from 292 irreducible k-points. The sums over the Fermi surface are at 300 K, without spin–orbit coupling. The plasma frequency is Drude's, unscreened. All electrons are taken to have one mean free path λ, which isn't calculated. Correlations that make electrons heavier are left out."], "structure": {"cell": {"a": 4.811, "c": 7.525}, "sites": [["Ca", "1a", 0, 0, 0], ["Au", "1b", 0, 0, 0.5], ["In", "1c", 0.5, 0.5, 0], ["In", "4i", 0, 0.5, 0.2914]], "relaxed_in": "r²SCAN", "starting_structure": "a calculated one from the Alexandria database"}, "values": {"plasma_frequency_eV": 5.89, "rms_fermi_velocity_1e5_m_per_s": 9.19, "resistivity_times_mean_free_path_1e-16_ohm_m2": 14.1, "lowest_plasma_frequency_eV": 5.24, "highest_plasma_frequency_eV": 6.18, "resistivity_times_mean_free_path_along_best_axis_1e-16_ohm_m2": 13.1, "resistivity_times_mean_free_path_along_worst_axis_1e-16_ohm_m2": 16.6}, "ground_state": {"method": "r²SCAN", "program": "dft", "energy_above_hull_meV_per_atom": 41, "magnetic_order": "none"}, "notes_on_the_results": {"notes": ["The plasma frequency is 6.18 eV in the ab plane and 5.24 along c, with a root mean square of 5.89. On their own k-mesh, these sums have 0.39 states per eV and atom at the Fermi level.", "The resistivity times λ is 13.1 × 10⁻¹⁶ Ω m² in the ab plane and 16.6 along c, with a harmonic mean of 14.1."]}, "run_times": {"this_property": ["r²SCAN single point with band energies, 2 runs (7 atoms, 256 k-points): 9 s (bands at 50 k-points) and 16 s (bands at 126 k-points) on 4 vCPUs (AMD EPYC).", "r²SCAN single point with band energies, 3 runs (7 atoms, 256 k-points): from 7 s (bands at 292 k-points) to 11 s (bands at 320 k-points) on 16 vCPUs (AMD EPYC), summing to 28 s.", "BoltzTraP2, band interpolation and Boltzmann transport, 3 runs (7 atoms, 4 bands): from 10 s (50 irreducible k-points) to 13 s (292 irreducible k-points) on 4 vCPUs (Intel Xeon), summing to 33 s.", "Together these used 11 vCPU-minutes."]}}